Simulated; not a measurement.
{"formula": "CaZn2Sb2", "space_group": "P-3m1", "property": "point defect", "of": {"defect": "Zn on Ca's site"}, "method": {"name": "DD-RSH-CAM supercell at one k-point, with the atoms held where r²SCAN+rVV10 left them after a search in PBEsol, and corrected for its size", "program": "VASP 6.6.1, with our DFT code for the band gap and the permittivities, and pydefect 0.10.1 for the correction"}, "notes": ["Those differ slightly, which adds to the error of any difference between the runs, and can by itself fail a check.", "An electron that might trap itself beside it wasn't sought. Only the nearest neighbours are listed, so longer bonds may be left out.", "The remaining notes are on the crystal's structure and ground state.", "With spin–orbit coupling a gap in r²SCAN+rVV10 is usually too narrow, so it needn't be nearer the real one than the gap without."], "caution": "Some of these results are doubtful; see the notes after them.", "structure": {"cell": {"a": 4.42, "c": 7.413}, "sites": [["Ca", "1a", 0, 0, 0], ["Zn", "2d", "1/3", "2/3", 0.3684], ["Sb", "2d", "1/3", "2/3", 0.7422]], "relaxed_in": "r²SCAN+rVV10", "starting_structure": "a measured one from the Crystallography Open Database"}, "values": {"host_band_gap_eV": 0.58, "stable_charges": null, "transition_levels": [{"charges": "0/-2", "above_valence_band_eV": null, "below_conduction_band_eV": null}]}, "ground_state": {"method": "r²SCAN+rVV10", "program": "our DFT code", "energy_above_hull_meV_per_atom": 0, "magnetic_order": "none"}, "notes_on_the_results": {"notes": ["Charges from +2 to −2 were calculated, in a supercell of 50 atoms whose images lie 10.7 Å apart. There, at one mean-value k-point, away from Γ, VASP relaxed 17 defect structures with PBEsol, and then, with r²SCAN+rVV10, the best at each charge that the defect held. A relaxation stops, often at its first step in the second functional, once it is predicted to gain under 4 meV more in the first or 8 meV in the second, and that gain is counted. One that runs out of steps may have up to 50 meV left. The size correction (after Kumagai and Oba) uses a static permittivity of 19 to 22 by axis, from our DFT code's perturbation theory with r²SCAN. That functional gives this crystal a direct gap of only 0.16 eV, so the permittivity is a rough one, from a coarse k-mesh that avoids the points of high symmetry.", "VASP then ran DD-RSH-CAM on two of the defect's structures and on the perfect cell, with the atoms held. Those are the states that were stable in r²SCAN or might become so, and the hybrid hasn't tested any other charge. The valence-band top is the perfect cell's highest level, moved by r²SCAN's step from its k-point to the true top, and the gap of 0.6 eV is DD-RSH-CAM's by our DFT code. Spin–orbit coupling is left out, and may narrow that gap by up to a few tenths of an eV. DD-RSH-CAM's share of exact exchange falls from 100% at short range to 7% at long range, which is the inverse of the crystal's electronic permittivity, and is half way between at 0.4 Å.", "As the Fermi level rises through the gap, the defect's charge seems to go from 0 to −2. (0/−2) isn't settled: at a charge of −1, its hole might trap itself in so polar a crystal, and no distortion that would trap it was calculated. Whatever that state's energy, the charges 0 and −2 cross 0.44 eV above the valence-band top and 0.14 eV below the conduction-band bottom. The charge of 0 may not be stable at all, since the state at a charge of −1 may lie lower. No positive state was found to be stable in the gap.", "Counting from the valence-band top, the study from r²SCAN+rVV10's energies, in HSE06's gap of 0.5 eV, has (0/−2) unsettled at 0.32 eV.", "At a charge of 0, it has 3 Sb at 2.62 to 2.66 Å and 2 Zn at 2.67 to 3.90 Å, where Ca had 6 Sb at 3.19 Å and 6 Zn at 3.74 Å (of which 4 Zn are now 3.98 to 5.29 Å away and 3 Sb are now 4.20 to 4.40 Å away), and lies 1.8 Å off the site. At a charge of −2, it has 6 Sb at 2.98 to 3.08 Å and 6 Zn at 3.71 Å, where Ca had 6 Sb at 3.19 Å and 6 Zn at 3.74 Å.", "The remaining notes are on the crystal's structure and ground state.", "In r²SCAN+rVV10, a gap as narrow as this crystal's is often half the real one, or less."], "on_the_method": {"known_error": "This sort of defect wasn't checked systematically, but donors' levels deeper than 0.1 eV were 0.4 eV from measured ones on average, and anion vacancies' 0.2 eV."}}, "run_times": {"this_property": ["Our DFT code, r²SCAN DFPT permittivity and Born charges with their ground state (5 atoms, 375 k-points, 1,458-point k-mesh for the density and further k-points of its own for the field's response): 40 s on 16 vCPUs (AMD EPYC).", "Our DFT code, RPA@r²SCAN dielectric matrix at one q-point with its ground state (5 atoms, 9 k-points, 1,126 empty bands, 150 eV screening cutoff): 12 s on 16 vCPUs (AMD EPYC).", "Our DFT code, DD-RSH-CAM single point (5 atoms, 144 k-points): 25 s on 16 vCPUs (AMD EPYC).", "Our DFT code, DD-RSH-CAM's screened stand-in single point with band energies (5 atoms, 144 k-points, bands at 4 k-points): 43 s on 16 vCPUs (AMD EPYC).", "Our DFT code, r²SCAN single point, 2 runs (5 atoms): 6 s (75 k-points) and 7 s (375 k-points) on 4 vCPUs (AMD EPYC).", "Our DFT code, r²SCAN single point with band energies, 3 runs (5 atoms, 240 k-points): from 7 s (bands at 3 k-points) to 18 s (bands at 139 k-points) on 4 vCPUs, summing to 33 s.", "Our DFT code, HSE06 single point (5 atoms, 144 k-points): 20 s on 16 vCPUs (AMD EPYC).", "Our DFT code, HSE06 single point with band energies (5 atoms, 144 k-points, bands at 4 k-points): 43 s on 16 vCPUs (AMD EPYC).", "Our DFT code, r²SCAN single point with band energies (5 atoms, 196 k-points, bands at 4 k-points): 7 s on 4 vCPUs (AMD EPYC).", "Our DFT code, r²SCAN DFPT permittivity and Born charges with their ground state (5 atoms, 75 k-points): 2.3 min on 4 vCPUs (AMD EPYC).", "Our DFT code, r²SCAN DFPT Γ-point phonons with their ground state (5 atoms, 75 k-points): 4.5 min on 4 vCPUs (AMD EPYC).", "pydefect, finite-size charge corrections, 16 runs: 1 to 4 s each on 4 vCPUs (AMD EPYC), summing to 37 s.", "Its runs, timed or not, include those on the perfect crystal, and the semilocal search for the defect's structures."]}}